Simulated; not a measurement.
{"formula": "Sr3SnSe4", "space_group": "P4/mmm", "property": "Seebeck coefficient against doping and temperature", "of": {"carriers": "holes"}, "method": {"name": "Boltzmann equation at a constant relaxation time, on HSE06's bands with spin–orbit coupling, as our own script fitted them to its levels and r²SCAN's", "program": "The DFT code and BoltzTraP2 26.3.1", "known_error": "In our tests on 16 doped crystals with gaps under 1 eV in r²SCAN, it missed 66 measured coefficients by 20 μV/K in the median, and nine in ten by under 70. Our checks add no k-points between the lines that a note describes, so a value can occasionally be off by several times what they show, above all where many bands cross near an edge, as in a supercell."}, "notes": ["Each mass is that of one parabolic band with as many holes and the same conductivity or Seebeck coefficient. Those are of the holes alone, and count the undoped crystal's own among them.", "While one sign of carrier conducts, the coefficient depends on how the relaxation time changes with energy, and not on its length. The second set of values has scattering in proportion to the density of states, which in doped crystals missed measurements by more, nearly always falling short, and sometimes had the wrong sign.", "The highest power factor is sought among the dopings of 10¹⁷ to 10²¹ per cm³ that give the coefficient the carriers' own sign, and leave the Fermi level within 0.5 eV of the gap.", "Doping only moves the Fermi level in the static crystal's bands, which is crude at 10²¹ per cm³. Phonon drag and polarons are left out, and whether the crystal can be so doped or so heated isn't calculated."], "caution": "Some of these results are doubtful; see the notes after them.", "structure": {"cell": {"a": 4.371, "c": 12.399}, "sites": [["Sr", "1a", 0, 0, 0], ["Sr", "2h", 0.5, 0.5, 0.2531], ["Sn", "1b", 0, 0, 0.5], ["Se", "1c", 0.5, 0.5, 0], ["Se", "1d", 0.5, 0.5, 0.5], ["Se", "2g", 0, 0, 0.2532]], "relaxed_in": "r²SCAN+rVV10", "starting_structure": "a calculated one, made by putting other elements into a structure from the Materials Project or the Crystallography Open Database and relaxing it with the learned potential PET-OMat"}, "values": {"net_doping_per_cm3": [1e+18, 1e+19, 1e+20, 1e+21], "seebeck_coefficient_microvolt_per_K": {"300 K": [415, 219, 52, null], "600 K": [480, 283, 98, null], "900 K": [502, 324, 136, null]}, "seebeck_coefficient_with_scattering_by_density_of_states_microvolt_per_K": {"300 K": [393, 201, 37, null], "600 K": [458, 261, 73, null], "900 K": [475, 294, 100, null]}, "seebeck_coefficient_by_axis_microvolt_per_K": {"a": {"300 K": [415, 219, 52, null], "600 K": [480, 283, 98, null], "900 K": [502, 324, 136, null]}, "c": {"300 K": [null, null, null, null], "600 K": [null, null, null, null], "900 K": [null, null, null, null]}}, "conductivity_over_relaxation_time_1e18_per_ohm_m_s": {"300 K": [0.17, 1.7, 14, null], "600 K": [0.15, 1.5, 13, null], "900 K": [0.14, 1.3, 12, null]}, "conductivity_over_relaxation_time_by_axis_1e18_per_ohm_m_s": {"a": {"300 K": [0.26, 2.5, 21, null], "600 K": [0.23, 2.3, 19, null], "900 K": [0.21, 2.0, 18, null]}, "c": {"300 K": [null, null, null, null], "600 K": [null, null, null, null], "900 K": [null, null, null, null]}}, "undoped_seebeck_coefficient_microvolt_per_K": {"600 K": 25, "900 K": 10}, "undoped_seebeck_coefficient_with_scattering_by_density_of_states_microvolt_per_K": {"600 K": 43, "900 K": 28}, "undoped_seebeck_coefficient_by_axis_microvolt_per_K": {"a": {"600 K": 25, "900 K": 10}, "c": {"600 K": null, "900 K": null}}, "undoped_conductivity_over_relaxation_time_1e18_per_ohm_m_s": {"600 K": 0.00094, "900 K": 0.032}, "undoped_conductivity_over_relaxation_time_by_axis_1e18_per_ohm_m_s": {"a": {"600 K": 0.0014, "900 K": 0.048}, "c": {"600 K": null, "900 K": null}}, "undoped_carriers_of_each_sign_per_cm3": {"600 K": 3200000000000000.0, "900 K": 1.2e+17}, "fermi_level_below_the_valence_band_top_eV": {"300 K": [-0.06, 0.0, 0.14, null], "600 K": [-0.18, -0.05, 0.12, null], "900 K": [-0.31, -0.13, 0.1, null]}, "conductivity_mass_in_electron_masses": {"300 K": [0.16, 0.17, 0.2, null], "600 K": [0.18, 0.19, 0.22, null], "900 K": [0.21, 0.21, 0.24, null]}, "seebeck_mass_in_electron_masses": {"300 K": [0.54, 0.52, 0.38, null], "600 K": [0.45, 0.44, 0.38, null], "900 K": [0.41, 0.41, 0.38, null]}, "highest_power_factor_over_relaxation_time_1e10_W_per_m_K2_s": {"300 K": 8.7, "600 K": 16, "900 K": null}, "doping_at_that_power_factor_per_cm3": {"300 K": 2e+19, "600 K": 4e+19, "900 K": null}, "seebeck_coefficient_at_that_power_factor_microvolt_per_K": {"300 K": 168, "600 K": 173, "900 K": null}, "with_a_coefficient_of_at_least_100_microvolt_per_K": {"highest_power_factor_over_relaxation_time_1e10_W_per_m_K2_s": {"900 K": 23}, "doping_at_that_power_factor_per_cm3": {"900 K": 6e+19}, "seebeck_coefficient_at_that_power_factor_microvolt_per_K": {"900 K": 171}}, "gap_of_these_bands_eV": 0.96}, "ground_state": {"method": "r²SCAN+rVV10", "program": "dft", "energy_above_hull_meV_per_atom": 23, "magnetic_order": "none"}, "notes_on_the_results": {"notes": ["The bands are r²SCAN's, corrected by a fit to HSE06's own levels at 40 k-points. Near the edges the fit misses a point that is left out of it by about 2 meV, on average.", "The bands have a gap of 0.96 eV, against a gap of 0.74 eV in r²SCAN with spin–orbit coupling. HSE06 was made self-consistent on a thin k-mesh, which can widen a narrow gap by about 0.05 eV.", "The sums count the calculated bands' states within 1.2 eV of the band edges, with BoltzTraP2's limit on the Fermi function's argument (fd._FD_XMAX) set to 60. For the second set, our script finds the mean squared velocity at each energy in bins of 0.005 meV, on up to eight randomly shifted k-meshes.", "BoltzTraP2 interpolated the bands from 347 k-points that symmetry leaves distinct, and misses further points near the edges by about 1 meV. The crystal's lattice planes lie up to 12.4 Å apart, so each k-point near a band edge was put on a line of 16 across the zone, at right angles to those planes. As a check, the sums were repeated with lines of half as many, and with a Fourier series that is smoother from one line to the next, each time with other random shifts. That changes the given tables of Seebeck coefficients and conductivities by 3% or less, with a coefficient's size taken as at least 86 μV/K and at most 500. Any that it changes by over 5%, or doesn't give, is null, as is an axis's coefficient wherever its conductivity is. So is any mass or power factor that rests on one, or itself changes by over 10%, or whose best doping isn't settled. The values along an axis are null wherever it conducts under 2% as well as the best, since the fit's errors of a few meV can exceed the bands' own dispersion along it.", "The undoped crystal's own electrons and holes change the coefficient by 10 μV/K or more up to 10¹⁸ per cm³ at 900 K, and the second set's often at heavier doping and lower temperature too. Those values hang on the gap, and on giving electrons and holes the same relaxation time.", "The undoped values hang on the gap, and the coefficient above all on the assumption that electrons and holes have the same relaxation time. At 600 K they hold only for a perfect crystal, since a real one's defects can outnumber so few carriers. At 300 K so few carriers cross the gap that they aren't given.", "A Seebeck coefficient is also null where the Fermi level would lie over 0.5 eV beyond the gap, which wasn't calculated.", "The values without an axis are for grains of all orientations side by side. It can conduct under 5% as well along c as it does at best, so the coefficient there is of little use, and a few carriers of the other sign can set it.", "The remaining notes are on the crystal's structure and ground state.", "At its size, the gap in r²SCAN+rVV10 is typically 20 to 40% too narrow, by our tests, and can be under half the real one."]}, "run_times": {"this_property": ["r²SCAN single point, 2 runs (8 atoms): 6 s (36 k-points) and 9 s (144 k-points) on 4 vCPUs (AMD EPYC).", "r²SCAN single point with band energies, 2 runs (8 atoms, 100 k-points): 9 s (bands at 16 k-points) and 17 s (bands at 69 k-points) on 4 vCPUs (AMD EPYC).", "r²SCAN+SOC single point with band energies, 5 runs (8 atoms, 100 k-points): from 9 s (bands at 6 k-points) to 41 s (bands at 86 k-points) on 16 vCPUs (Intel Xeon), summing to 2.2 min.", "r²SCAN+SOC single point with band energies (8 atoms, 100 k-points, bands at 3 k-points): 47 s on 4 vCPUs (Intel Xeon).", "Gaussian-process model of a hybrid's correction to the bands, 3 runs: 1 to 2 s each on 4 vCPUs (Intel Xeon), summing to 4 s.", "HSE06+SOC single point with band energies, 2 runs (8 atoms, 16 k-points, light settings): 3.6 min (bands at 15 k-points) and 3.9 min (bands at 19 k-points) on 16 vCPUs (Intel Xeon).", "r²SCAN+SOC single point with band energies, 2 runs (8 atoms, 100 k-points): 21 s (bands at 72 k-points) and 21 s (bands at 71 k-points) on 16 vCPUs (Intel Xeon).", "BoltzTraP2, band interpolation and Boltzmann transport, 3 runs (8 atoms, 3 bands): from 8 s (240 irreducible k-points) to 9 s (347 irreducible k-points) on 4 vCPUs (Intel Xeon), summing to 25 s.", "Together these used 2.9 vCPU-hours."]}}